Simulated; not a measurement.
{"formula": "AgCd2GaTe4", "space_group": "I-42m", "property": "second-order optical susceptibility", "method": {"name": "r²SCAN perturbation theory to third order, for the electrons at low frequency with the ions held, on the structure from r²SCAN+rVV10", "program": "The DFT code, with our own scripts for the figures over directions", "known_error": "In our tests on CdTe, ZnGeP₂, GaAs and ZnO, whose gaps in r²SCAN are under 1.5 eV, the largest entries were 1.2, 1.2, 1.35 and 3.2 times those measured with infrared light (ZnO's by Zu et al., arXiv:2304.14532), and a smaller entry was far rougher."}, "notes": ["The response has local fields but no excitons, and keeps r²SCAN's own gap, which is about 1.0 eV on its k-mesh, though a mesh can miss the band edges.", "d is half of χ⁽²⁾, in Voigt's notation with x, y and z along a, b and c. Symmetry, and Kleinman's at low frequency, gives the entries that aren't listed, and all change sign in the inverted crystal.", "A powder's d is Kurtz and Perry's root mean square over orientations, which ignores phase matching. The largest d is a size, without its sign.", "A direction in square brackets is a lattice vector's.", "The values leave out spin–orbit coupling.", "The remaining notes are on the crystal's structure and ground state.", "r²SCAN+rVV10 puts Cu's and Ag's filled d levels too high, so such a compound's gap is typically 0.6 to 1.1 eV too narrow, and can close.", "With spin–orbit coupling a gap in r²SCAN+rVV10 is usually too narrow, so it needn't be nearer the real one than the gap without."], "structure": {"cell": {"a": 6.424, "c": 12.54}, "sites": [["Ag", "2a", 0, 0, 0], ["Cd", "4d", 0, 0.5, 0.25], ["Ga", "2b", 0, 0, 0.5], ["Te", "8i", 0.2396, 0.2396, 0.3823]], "relaxed_in": "r²SCAN+rVV10", "starting_structure": "a guess, made by putting other elements into another crystal's structure, and relaxing or resizing it with learned potentials"}, "values": {"powder_d_pm_per_V": 86.2, "largest_d_with_pump_and_harmonic_polarised_alike_pm_per_V": 118, "light_polarised_for_that_d": "along [221]", "d_pm_per_V": {"d14": -102}, "refractive_indices_for_light_polarised": {"across c": 2.918, "along c": 2.913}, "miller_ratio_pm_per_V": 0.204}, "ground_state": {"method": "r²SCAN+rVV10", "program": "dft", "energy_above_hull_meV_per_atom": 6, "magnetic_order": "none"}, "notes_on_the_results": {"notes": ["Miller's ratio is the powder's d over the cube of the mean linear susceptibility. The run bounds its own numerical error at 0.07 pm/V in an entry of d."]}, "run_times": {"this_property": ["r²SCAN DFPT Raman tensors and χ⁽²⁾ with their ground state (8 atoms, 4×4×4 k-mesh, 10×10×10 k-mesh for the density and further k-points of its own for the field's response): 17 min on 16 vCPUs (AMD EPYC)."]}}